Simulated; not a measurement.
{"formula": "MoCoIr2", "space_group": "Amm2", "property": "Bader charges", "method": {"name": "r²SCAN, with Bader's analysis of the density", "program": "our DFT code", "known_error": "In our tests on over 100 crystals, our DFT code's and VASP's mean charges of an element differed by 0.01 e in the median, and by about 0.3 e at most, in perchlorates, where our DFT code's match a calculation with all the electrons."}, "notes": ["Sites are numbered by element in the order of the structure's list, and are given only where an element's atoms differ by 0.05 e or more.", "A Bader charge is not an oxidation state: in a salt it's usually smaller, and in an alloy it also counts how the atoms share the space.", "Our own script averages the atoms' charges, and gives any maximum of the density on a bond between two like atoms of a non-metal or metalloid to those atoms.", "Electrons between the atoms, as in an electride, count as an atom's unless the density has a maximum there.", "The values leave out spin–orbit coupling.", "The remaining notes are on the crystal's structure and ground state.", "r²SCAN puts the magnetic metals Cr, Fe and Co too low in energy beside many of their compounds, so one that has been made can seem unstable, most of all where that element is among its competing phases.", "r²SCAN can give a metal moments that are too large, or that the real one lacks, and can choose the wrong order."], "structure": {"cell": {"a": 4.307, "b": 5.437, "c": 9.343}, "sites": [["Mo", "2a", 0, 0, 0], ["Mo", "2b", 0.5, 0, 0.3296], ["Co", "4d", 0, 0.2479, 0.2485], ["Ir", "2a", 0, 0, 0.4976], ["Ir", "2b", 0.5, 0, 0.8333], ["Ir", "4e", 0.5, 0.2501, 0.5893]], "relaxed_in": "r²SCAN", "starting_structure": "a calculated one from the Open Quantum Materials Database"}, "values": {"mean_charges_e": {"Mo": 1.07, "Co": 0.19, "Ir": -0.63}, "charges_of_unlike_sites_e": {"Ir1": -0.68, "Ir2": -0.69, "Ir3": -0.57}, "mean_basin_volumes_Å3": {"Mo": 12.1, "Co": 10.6, "Ir": 16.0}}, "ground_state": {"method": "r²SCAN", "program": "our DFT code", "energy_above_hull_meV_per_atom": 43, "magnetic_order": "antiferromagnetic"}, "run_times": {"this_property": ["Our DFT code, r²SCAN single point with Bader charges (16 atoms, 432 k-points, spin-polarised): 1.8 min on 16 vCPUs (AMD EPYC)."]}}